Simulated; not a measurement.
{"formula": "YMnGaO5", "space_group": "Pbam", "property": "Bader charges", "method": {"name": "r²SCAN+U (U = 1.7 eV on Mn), with Bader's analysis of the density", "program": "our DFT code", "known_error": "In our tests on over 100 crystals, our DFT code's and VASP's mean charges of an element differed by 0.01 e in the median, and by about 0.3 e at most, in perchlorates, where our DFT code's match a calculation with all the electrons."}, "notes": ["Sites are numbered by element in the order of the structure's list, and are given only where an element's atoms differ by 0.05 e or more.", "A Bader charge is not an oxidation state: in a salt it's usually smaller, and in an alloy it also counts how the atoms share the space.", "Our own script averages the atoms' charges, and gives any maximum of the density on a bond between two like atoms of a non-metal or metalloid to those atoms.", "The remaining notes are on the crystal's structure and ground state.", "In our tests on oxides, the gap in r²SCAN with a U missed measured ones by 0.5 eV on average, and was about as often too wide as too narrow.", "r²SCAN+U can choose the wrong magnetic order, or give one to a crystal that really has none."], "caution": "The crystal's structure or ground state is in some doubt; see the notes after the results.", "structure": {"cell": {"a": 7.269, "b": 8.466, "c": 5.672}, "sites": [["Y", "4g", 0.1339, 0.3311, 0], ["Mn", "4e", 0, 0, 0.2516], ["Ga", "4h", 0.1081, 0.646, 0.5], ["O", "4f", 0, 0.5, 0.2719], ["O", "4g", 0.1604, 0.057, 0], ["O", "4h", 0.1508, 0.0697, 0.5], ["O", "8i", 0.106, 0.7948, 0.2438]], "relaxed_in": "r²SCAN+U (U = 1.7 eV on Mn)", "starting_structure": "a calculated one from the Materials Project"}, "values": {"mean_charges_e": {"Y": 2.28, "Mn": 2.02, "Ga": 1.98, "O": -1.26}, "charges_of_unlike_sites_e": {"O1": -1.36, "O2": -1.18, "O3": -1.18, "O4": -1.27}, "mean_basin_volumes_Å3": {"Y": 12.0, "Mn": 6.5, "Ga": 8.0, "O": 12.1}}, "ground_state": {"method": "r²SCAN+U", "program": "our DFT code", "energy_above_hull_meV_per_atom": 0, "magnetic_order": "ferromagnetic", "kind_of_order_is_decided_in_this_method": false}, "notes_on_the_results": {"notes": ["The remaining notes are on the crystal's structure and ground state.", "The magnetic order is undecided, since the lowest states are too close to rank with confidence.", "The gap depends on the order: in r²SCAN+U and on the same k-points, another state, with opposed spins and no net moment, has a gap that is 0.26 eV wider."]}, "run_times": {"this_property": ["Our DFT code, r²SCAN+U single point with Bader charges (32 atoms, 128 k-points, spin-polarised): 63 s on 16 vCPUs (AMD EPYC)."]}}